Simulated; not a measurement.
{"formula": "TaCoRh", "space_group": "P6_3/mmc", "property": "relaxed structure and formation energy", "method": {"name": "r²SCAN", "program": "dft", "known_error": "On magnetic metals in our tests, it missed measured formation enthalpies by 0.08 eV per atom and volumes by 2% on average. Its competing phases and elements may have used any of our builds. Put on one zero, their energies agreed within 0.13 meV per atom in nine of ten, but about one magnetic run in fifty ended in another state."}, "notes": ["A learned potential took the relaxation's first steps, and DFT finished it. No distortion of lower symmetry was looked for, except any that an order of spins or orbitals brings, so the crystal may be unstable against one.", "The values with spin–orbit coupling rest on a further run, with no atom moved and the spins started along c. All the others leave it out.", "The hull is built from a list of measured and predicted phases of these elements, in the same method. Most of those were relaxed by a learned potential and then loosely by DFT, which in a few left the potential's cell as it was.", "In our tests the cohesive energies of 22 transition metals missed by 0.4 eV per atom on average, and a compound carries its elements' errors in proportion.", "The states at the Fermi level are averaged over about 0.1 eV.", "The formation energy is relative to bcc Ta, ferromagnetic fcc Co (lower in r²SCAN than its usual form) and fcc Rh.", "Our list of phases has no other structure of this formula, so none was compared.", "r²SCAN puts the magnetic metals Cr, Fe and Co too low in energy beside many of their compounds, so one that has been made can seem unstable, most of all where that element is among its competing phases. In our tests, the formation energies of CoSb, Co₂P, Zr₂Co, HfCo₂, FeGe, FeSi and Cr₃Si lay about 0.1 to 0.2 eV per atom above measured ones, but those of Pt's alloys with Cr or Fe (CrPt₃, FePt, FePt₃ and Fe₃Pt) lay about as far below.", "r²SCAN can give a metal moments that are too large, or that the real one lacks, and can choose the wrong order."], "structure": {"cell": {"a": 4.243, "c": 5.296}, "sites": [["Ta", "2c", "1/3", "2/3", 0.25], ["Co", "2d", "1/3", "2/3", 0.75], ["Rh", "2a", 0, 0, 0]], "relaxed_in": "r²SCAN", "before_relaxation": {"source": "a calculated one from the Alexandria database", "space_group": "P6_3/mmc", "cell": {"a": 4.267, "c": 5.338}, "sites": [["Ta", "2c", "1/3", "2/3", 0.25], ["Co", "2d", "1/3", "2/3", 0.75], ["Rh", "2a", 0, 0, 0]]}}, "values": {"formation_energy_eV_per_atom": -0.335, "energy_above_hull_meV_per_atom": 50, "cohesive_energy_eV_per_atom": 6.38, "band_gap_eV": 0.0, "states_at_fermi_level_per_eV_per_atom": 0.48, "unenhanced_sommerfeld_coefficient_mJ_per_K2_per_mol_of_atoms": 1.14, "density_g_per_cm3": 13.79, "volume_Å3_per_atom": 13.76, "magnetic_order": "antiferromagnetic", "kind_of_order_is_decided_in_this_method": true, "net_moment_μB_per_formula_unit": 0.0, "formation_energy_with_spin_orbit_eV_per_atom": -0.34, "band_gap_with_spin_orbit_eV": 0.0, "states_at_fermi_level_with_spin_orbit_per_eV_per_atom": 0.5, "dimensions_of_bonding": 3, "is_polar": false, "nearest_neighbours_Å": {"Ta–Co": 2.45, "Rh–Rh": 2.65}, "neighbours": {"Ta": "5 Co (3 at 2.45 and 2 at 2.65 Å) and 6 Rh at 2.78 Å", "Co": "5 Ta (3 at 2.45 and 2 at 2.65 Å) and 6 Rh at 2.78 Å", "Rh": "2 Rh at 2.65 Å, 6 Co at 2.78 Å and 6 Ta at 2.78 Å"}, "shortest_distances_of_other_pairs_Å": {"Ta–Ta": 3.61, "Co–Co": 3.61}, "lowest_mixture_of_other_formulas": [{"formula": "TaRh2", "space_group": "I4_1/amd", "share_of_atoms": 0.5, "formation_energy_eV_per_atom": -0.633, "structure_is_from": "our own calculations"}, {"formula": "TaCo", "space_group": "Pm-3m", "share_of_atoms": 0.333, "formation_energy_eV_per_atom": -0.207, "structure_is_from": "the Materials Project"}, {"formula": "Co", "share_of_atoms": 0.167}], "energy_above_that_mixture_meV_per_atom": 50}, "run_times": {"relaxation_and_ground_state": ["The learned potential PET-OMat, first guess at the structure, which DFT may not use (6 atoms): 9 s on 4 vCPUs (AMD EPYC).", "r²SCAN single point, 9 runs: from 7 s (6 atoms, 648 k-points, light settings) to 32 s (6 atoms, 1,440 k-points, spin-polarised) on 4 vCPUs (AMD EPYC), summing to 2.3 min.", "r²SCAN single point, 3 runs (12 atoms, spin-polarised, light settings): from 13 s to 23 s (both of those: 400 k-points) on 16 vCPUs (AMD EPYC), summing to 56 s.", "r²SCAN relaxation (6 atoms, 567 k-points, spin-polarised, 5 steps): 14 s on 4 vCPUs (AMD EPYC).", "r²SCAN relaxation, 2 runs (6 atoms, 1,440 k-points, spin-polarised, 4 steps): 10 to 12 s each on 16 vCPUs (AMD EPYC).", "r²SCAN single point with band energies (6 atoms, 1,440 k-points, bands at 228 k-points, spin-polarised): 18 s on 16 vCPUs (AMD EPYC).", "r²SCAN single point with density of states (6 atoms, 294 k-points, 2,352-point k-mesh for the density of states, spin-polarised): 22 s on 4 vCPUs (AMD EPYC).", "r²SCAN+SOC single point with density of states (6 atoms, 294 k-points, 2,352-point k-mesh for the density of states): 28 s on 16 vCPUs (AMD EPYC).", "Together these used 45 vCPU-minutes."]}}